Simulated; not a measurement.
{"formula": "CuZn2InS4", "space_group": "I-42m", "property": "point defect", "of": {"defect": "N on S's site"}, "method": {"name": "HSE06 supercell at one k-point, with the atoms held where r²SCAN left them after a search in PBEsol, and corrected for its size", "program": "VASP 6.6.1, with our DFT code for the band gap and the permittivities, our DFT code for the step to the valence-band top, and pydefect 0.10.1 for the correction", "known_error": "Only two deep acceptors' levels were checked, which were 0.06 and 0.13 eV deeper than measured; it binds localised holes less deeply than our study in r²SCAN, by up to 2 eV in the widest gaps. Any check of this hybrid's levels against measurement, here or in the notes, used r²SCAN's step from the supercell's highest filled level to the valence-band top. None was repeated with the hybrid's own step, which is used here. That step is calculated in our DFT code, and is taken to be the same in VASP."}, "notes": ["Charges from +1 to −1 were calculated, in a supercell of 48 atoms whose images lie 10.2 Å apart. There, at one mean-value k-point, away from Γ, VASP relaxed ten defect structures with PBEsol, and then, with r²SCAN, the best at each charge that the defect held. A relaxation stops, often at its first step in the second functional, once it is predicted to gain under 4 meV more in the first or 8 meV in the second, and that gain is counted. One that runs out of steps may have up to 50 meV left. The size correction (after Kumagai and Oba) uses a static permittivity of 9.5 to 9.8 by axis.", "Only the nearest neighbours are listed, so longer bonds may be left out.", "The remaining notes are on the crystal's structure and ground state.", "r²SCAN puts Cu's and Ag's filled d levels too high, so such a compound's gap is typically 0.6 to 1.1 eV too narrow, and can close."], "values": {"host_band_gap_eV": 2.04, "stable_charges": [0, -1], "further_charges_may_be_stable": true, "transition_levels": [{"charges": "0/-1", "above_valence_band_eV": 0.39, "below_conduction_band_eV": 1.65}]}, "structure": {"cell": {"a": 5.454, "c": 10.958}, "sites": [["Cu", "2a", 0, 0, 0], ["Zn", "4d", 0, 0.5, 0.25], ["In", "2b", 0, 0, 0.5], ["S", "8i", 0.2362, 0.2362, 0.1286]], "relaxed_in": "r²SCAN", "starting_structure": "a calculated one from the Materials Project"}, "ground_state": {"method": "r²SCAN", "program": "our DFT code", "energy_above_hull_meV_per_atom": 5, "magnetic_order": "none"}, "notes_on_the_results": {"notes": ["VASP then ran HSE06 on two of the defect's structures and on the perfect cell, with the atoms held. Those are the states that were stable in r²SCAN or might become so, and the hybrid hasn't tested any other charge. The valence-band top is the perfect cell's highest level, moved by HSE06's own step from its k-point to the true top, and the gap of 2.0 eV is HSE06's by our DFT code. The step from the perfect cell's highest filled level to the valence-band top is 0.26 eV, by two HSE06 runs in our DFT code on r²SCAN's structures: the perfect supercell at its one k-point, and the crystal's own cell on a k-mesh. Having only one k-point shifts that level, usually downwards through the exact exchange, and counting the step from it cancels that error.", "As the Fermi level rises through the gap, the defect's charge goes from 0 to −1. (0/−1) lies 0.39 eV above the valence-band top and 1.65 eV below the conduction-band bottom. No positive state was found to be stable in the gap (but no starting structure put a second hole into the first one's distortion).", "Counting from the valence-band top, the study from r²SCAN's energies, in the same gap, has (0/−1) at 0.59 eV. That study's energy at a charge of 0 isn't plain r²SCAN's, whose self-interaction tends to spread a carrier. The trapped hole's energy is taken from its orbital, as calculated in the same structure without that carrier.", "At a charge of −1, it has 2 Zn at 1.96 Å, 1 Cu at 1.98 Å and 1 In at 2.10 Å, where S had 1 Cu at 2.30 Å, 2 Zn at 2.34 Å and 1 In at 2.48 Å. At a charge of 0, with one unpaired electron and 58% of the atoms' spin on one Cu, it has 1 Cu at 1.96 Å, 2 Zn at 1.99 Å and 1 In at 2.13 Å, where S had 1 Cu at 2.30 Å, 2 Zn at 2.34 Å and 1 In at 2.48 Å.", "With self-interaction taken out, the study in r²SCAN traps a hole 0.59 eV from the valence-band top, at a charge of 0. Methods can differ by half an eV or more on such a carrier, even on one structure."]}, "run_times": {"this_property": ["Our DFT code, r²SCAN single point (8 atoms, 75 k-points): 5 s on 4 vCPUs (Intel Xeon 6975P-C).", "Our DFT code, HSE06 single point (8 atoms, 5×5×5 k-mesh): 33 s on 16 vCPUs (AMD EPYC).", "Our DFT code, r²SCAN single point with band energies (8 atoms, 147 k-points, bands at 4 k-points): 5 s on 4 vCPUs (Intel Xeon 6975P-C).", "Our DFT code, r²SCAN DFPT Γ-point phonons, permittivity and Born charges with their ground state (8 atoms, 147 k-points, further k-points of its own for the field's response): 79 s on 4 vCPUs (Intel Xeon 6975P-C).", "pydefect, finite-size charge corrections, 15 runs: 2 to 4 s each on 4 vCPUs, summing to 33 s.", "Our DFT code, HSE06 single point of the perfect supercell for the step to the valence-band top (48 atoms, 1 k-point): 29 s on 16 vCPUs (Intel Xeon).", "Our DFT code, HSE06 single point with band edges for the step to the valence-band top (8 atoms, 125 k-points): 21 s on 16 vCPUs (Intel Xeon).", "Its runs, timed or not, include those on the perfect crystal, and the semilocal search for the defect's structures."]}}